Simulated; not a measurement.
{"formula": "Y3Si4", "space_group": "Cmcm", "property": "relaxed structure and formation energy", "method": {"name": "r²SCAN", "program": "dft", "known_error": "On alloys and other crystals with few anions or none in our tests, it missed measured formation enthalpies by 0.05 eV per atom and volumes by 1.5% on average. Its competing phases and elements may have used one too. Put on one zero, their energies agreed within 0.13 meV per atom in nine of ten, but about one magnetic run in fifty ended in another state."}, "notes": ["A learned potential took the relaxation's first steps, and DFT finished it. No distortion of lower symmetry was looked for, except any that an order of spins or orbitals brings, so the crystal may be unstable against one.", "The hull is built from a list of measured and predicted phases of these elements, in the same method. Most of those were relaxed by a learned potential and then loosely by DFT, which in a few left the potential's cell as it was.", "In our tests the cohesive energies of 22 transition metals missed by 0.4 eV per atom on average, and a compound carries its elements' errors in proportion.", "The states at the Fermi level are averaged over about 0.1 eV.", "A label such as Y1 counts that element's sites, in the structure's order.", "The formation energy is relative to hcp Y (ferromagnetic in r²SCAN, unlike the real metal; the moments lower it by about 40 meV per atom) and diamond Si.", "Our list of phases has no other structure of this formula, so none was compared."], "structure": {"cell": {"a": 3.995, "b": 10.528, "c": 13.698}, "sites": [["Y", "4c", 0, 0.024, 0.25], ["Y", "8f", 0, 0.3184, 0.0983], ["Si", "4a", 0, 0, 0], ["Si", "4c", 0, 0.7443, 0.25], ["Si", "8f", 0, 0.3938, 0.6068]], "relaxed_in": "r²SCAN", "before_relaxation": {"source": "a calculated one, made by putting other elements into a structure from the Materials Project or the Crystallography Open Database and relaxing it with the learned potential PET-OMat", "space_group": "Cmcm", "cell": {"a": 3.977, "b": 10.502, "c": 13.67}, "sites": [["Y", "4c", 0, 0.0155, 0.25], ["Y", "8f", 0, 0.3106, 0.0986], ["Si", "4a", 0, 0, 0], ["Si", "4c", 0, 0.737, 0.25], ["Si", "8f", 0, 0.4025, 0.6049]]}}, "values": {"formation_energy_eV_per_atom": -0.756, "energy_above_hull_meV_per_atom": 43, "cohesive_energy_eV_per_atom": 5.19, "band_gap_eV": 0.0, "states_at_fermi_level_per_eV_per_atom": 0.29, "unenhanced_sommerfeld_coefficient_mJ_per_K2_per_mol_of_atoms": 0.69, "density_g_per_cm3": 4.37, "volume_Å3_per_atom": 20.58, "magnetic_order": "none", "dimensions_of_bonding": 3, "is_polar": false, "nearest_neighbours_Å": {"Si–Si": 2.44, "Y–Si": 2.92}, "neighbours": {"Y1": "9 Si (7 at 2.93 to 3.06 and 2 at 3.43 Å) and 4 Y at 3.60 Å", "Y2": "8 Si at 2.92 to 3.08 Å and 5 Y (2 at 3.60, 2 at 3.65 and 1 at 3.73 Å) [1 more Si at 3.61 Å]", "Si1": "4 Si at 2.72 Å and 6 Y (4 at 3.08 and 2 at 3.43 Å) [2 more Y at 3.61 Å]", "Si2": "2 Si at 2.44 Å (107° apart) and 7 Y (1 at 2.95, 4 at 2.99 and 2 at 3.06 Å)", "Si3": "3 Si (1 at 2.44 and 2 at 2.72 Å) and 6 Y at 2.92 to 3.03 Å"}, "lowest_mixture_of_other_formulas": [{"formula": "Y3Si5", "space_group": "P-62c", "share_of_atoms": 0.571, "formation_energy_eV_per_atom": -0.725, "structure_is_from": "our own calculations"}, {"formula": "YSi", "space_group": "Cmcm", "share_of_atoms": 0.429, "formation_energy_eV_per_atom": -0.9, "structure_is_from": "the Materials Project"}], "energy_above_that_mixture_meV_per_atom": 43}, "notes_on_the_results": {"notes": ["The relaxed crystal is itself among the listed phases, one built by analogy with a form of Y₃Ge₄.", "No lower state came from starting with parallel spins.", "Its electrons could fill whole bands, but these overlap the next by at least 1.45 eV."]}, "run_times": {"relaxation_and_ground_state": ["The learned potential PET-MAD, first guess at the structure, which DFT may not use (14 atoms): 10 s on 4 vCPUs (Intel Xeon).", "r²SCAN single point, 5 runs (14 atoms): from 13 s (180 k-points, spin-polarised, light settings) to 39 s (300 k-points) on 4 vCPUs, summing to 2.1 min.", "r²SCAN relaxation (14 atoms, 180 k-points, 5 steps): 21 s on 16 vCPUs (AMD EPYC).", "r²SCAN relaxation (14 atoms, 300 k-points, 3 steps): 31 s on 4 vCPUs (Intel Xeon 6975P-C).", "r²SCAN single point with band energies (14 atoms, 160 k-points, bands at 169 k-points): 43 s on 4 vCPUs (Intel Xeon 6975P-C).", "Together these used 20 vCPU-minutes."]}}